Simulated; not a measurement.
{"formula": "CsRbCeBr6", "space_group": "P-31c", "property": "effective masses", "method": {"name": "r²SCAN+rVV10 without spin–orbit coupling or phonons, as the bare bands' conductivity masses, averaged over each edge's carriers at 300 K", "program": "The DFT code and BoltzTraP2 26.3.1", "known_error": "Our tests don't cover masses that fail their checks, or that are from a gap under 0.1 eV."}, "notes": ["Values are capped at 50 mₑ. A heavier mass is only rough, and the interpolation's noise can make it far too light.", "The remaining notes are on the crystal's structure and ground state.", "r²SCAN leaves the 4f electron of trivalent Ce at the Fermi level, which can make an insulator a metal. A partly filled 4f shell has several states in r²SCAN, and a calculation can end in one that is up to 0.1 eV per atom above the lowest.", "The gap of a halide in r²SCAN+rVV10 is typically 25 to 35% too narrow, by our tests."], "caution": "Some of these results are doubtful; see the notes after them.", "values": {"electron_mass_mₑ": null, "hole_mass_mₑ": null}, "structure": {"cell": {"a": 8.441, "c": 12.702}, "sites": [["Cs", "2b", 0, 0, 0], ["Rb", "2c", "1/3", "2/3", 0.25], ["Ce", "2d", "2/3", "1/3", 0.25], ["Br", "12i", 0.057, 0.4018, 0.6247]], "relaxed_in": "r²SCAN+rVV10", "starting_structure": "a calculated one from the Alexandria database"}, "ground_state": {"method": "r²SCAN+rVV10", "program": "dft", "energy_above_hull_meV_per_atom": 76, "magnetic_order": "none"}, "notes_on_the_results": {"notes": ["Carrier masses, by BoltzTraP2 on the DFT code's bands in r²SCAN+rVV10 without spin–orbit coupling, whose gap is 1.45 eV. They are averaged over the carriers in all of a band edge's valleys at 300 K, with one relaxation time. Below, k is in the reciprocal axes of the conventional cell. The figures in these notes are only a guide, and aren't given as values.", "Electrons, whose edge lies at M: over 83000 mₑ in the ab plane and 28000 along c, with a harmonic mean of 51000. Their band comes within 0.02 eV of that edge at a point near k = (0.67, −0.33, 0.33), where the gap counts as direct. Their density-of-states mass, with all bands and valleys, is 34.1 mₑ. Two bands meet at the edge, to within 5 meV.", "Holes, whose edge lies at a point near k = (0.67, −0.33, 0.33): 10.0 mₑ in the ab plane and 2.69 along c, with a harmonic mean of 5.25. Their density-of-states mass, with all bands and valleys, is 7.86 mₑ. At the edge's own wavevector, the next band lies 0.09 eV lower. Among the states within 0.1 eV of the edge, that vertical distance falls to zero.", "The interpolation failed our checks on a uniform k-mesh of 81 points, so these masses are from one of 700, with any finer points near the band edges.", "These masses aren't settled, since they fail our usual checks: the electrons' interpolated slopes are too far from the calculated ones.", "The remaining notes are on the crystal's structure and ground state.", "Its Ce comes out tetravalent, with no moment, which is doubtful in a compound without N, O, F or Cl: in our tests Ce was trivalent in all 30 such compounds that had a gap and a measured structure, though most of their formulas ask for that. So the real crystal, if it exists, may have moments on Ce, and then a narrower gap or none, whatever the method's usual error."]}, "run_times": {"this_property": ["r²SCAN+rVV10 single point with band energies, 32 runs (18 atoms, 18 k-points): from 13 s (bands at 16 k-points) to 2.5 min (bands at 756 k-points) on 16 vCPUs, summing to 38 min.", "r²SCAN+rVV10 single point with band energies, 3 runs (18 atoms, 18 k-points): from 18 s to 33 s (both of those: bands at 1 k-point) on 4 vCPUs (Intel Xeon), summing to 78 s.", "BoltzTraP2, band interpolation and Boltzmann transport, 2 runs (18 atoms, 25 bands): 11 s (359 irreducible k-points) and 1.7 min (971 irreducible k-points) on 4 vCPUs (AMD EPYC).", "BoltzTraP2, band interpolation and Boltzmann transport (18 atoms, 25 bands, 3,998 irreducible k-points): 6.3 min on 32 vCPUs (AMD EPYC).", "Together these used 14 vCPU-hours."]}}